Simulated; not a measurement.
{"formula": "Ag2BiAsS4", "space_group": "Imma", "property": "Bader charges", "method": {"name": "r²SCAN, with Bader's analysis of the density", "program": "our DFT code", "known_error": "In our tests on over 100 crystals, our DFT code's and VASP's mean charges of an element differed by 0.01 e in the median, and by about 0.3 e at most, in perchlorates, where our DFT code's match a calculation with all the electrons."}, "notes": ["Sites are numbered by element in the order of the structure's list, and are given only where an element's atoms differ by 0.05 e or more.", "A Bader charge is not an oxidation state: in a salt it's usually smaller, and in an alloy it also counts how the atoms share the space.", "Our own script averages the atoms' charges, and gives any maximum of the density on a bond between two like atoms of a non-metal or metalloid to those atoms.", "The values leave out spin–orbit coupling.", "The remaining notes are on the crystal's structure and ground state.", "r²SCAN puts Cu's and Ag's filled d levels too high, so such a compound's gap is typically 0.6 to 1.1 eV too narrow, and can close."], "structure": {"cell": {"a": 7.645, "b": 7.909, "c": 10.963}, "sites": [["Ag", "4a", 0, 0, 0], ["Ag", "4c", 0.25, 0.25, 0.25], ["Bi", "4b", 0, 0, 0.5], ["As", "4d", 0.25, 0.25, 0.75], ["S", "8h", 0, 0.0174, 0.7546], ["S", "8i", 0.2416, 0.25, 0.9922]], "relaxed_in": "r²SCAN", "starting_structure": "a calculated one from the Alexandria database"}, "values": {"mean_charges_e": {"Ag": 0.5, "Bi": 1.34, "As": 0.86, "S": -0.8}, "charges_of_unlike_sites_e": {"S1": -0.77, "S2": -0.83}, "mean_basin_volumes_Å3": {"Ag": 18.7, "Bi": 20.9, "As": 16.7, "S": 22.7}}, "ground_state": {"method": "r²SCAN", "program": "our DFT code", "energy_above_hull_meV_per_atom": 91, "magnetic_order": "none"}, "run_times": {"this_property": ["Our DFT code, r²SCAN single point with Bader charges (16 atoms, 5×5×5 k-mesh): 28 s on 4 vCPUs (AMD EPYC)."]}}